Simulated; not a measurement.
{"formula": "Ti9S2", "space_group": "I4_1/amd", "property": "electric field gradients and quadrupole couplings", "method": {"name": "r²SCAN", "program": "dft", "known_error": "In our tests on 74 crystals, none a known magnet or with a U, 83 quadrupole couplings lay typically 10% from the measured ones, but small ones can be far off, and in four salts with nearly degenerate d orbitals Fe's Mössbauer splittings were mostly 1.6 to 3 times too large."}, "notes": ["The gradients are for atoms at rest. Vzz is the tensor's principal value of largest size. A coupling is the size of eQVzz/h, for the isotope's tabulated quadrupole moment Q (Stone, IAEA, INDC(NDS)-0833, 2021). A site's number counts its element's sites in the structure's order.", "The gradients are those of the magnetic state, whose order, uneven filling of the orbitals or slight distortion can give a site a gradient or an asymmetry that the structure's symmetry forbids. Where it makes a site's atoms differ, the largest is given. An NQR line leaves out the hyperfine field of that order, which would split it.", "The remaining notes are on the crystal's structure and ground state.", "r²SCAN can give a metal moments that are too large, or that the real one lacks, and can choose the wrong order."], "caution": "Some of these results are doubtful; see the notes after them.", "values": {"sites": {"Ti1": {"Vzz_1e21_V_per_m2": -2.04, "asymmetry": 0.62, "Vzz_axis": "at right angles to c", "isotope": "49Ti", "quadrupole_coupling_size_MHz": 12.2, "highest_NQR_line_MHz": 2.5}, "Ti2": {"Vzz_1e21_V_per_m2": 3.98, "asymmetry": 0.5, "Vzz_axis": "at 49° to its shortest bond (to S)", "isotope": "49Ti", "quadrupole_coupling_size_MHz": 23.8, "highest_NQR_line_MHz": 4.96}, "Ti3": {"Vzz_1e21_V_per_m2": -3.63, "asymmetry": 0.38, "Vzz_axis": "at 87° to its shortest bond (to S)", "isotope": "49Ti", "quadrupole_coupling_size_MHz": 21.7, "highest_NQR_line_MHz": 4.57}, "Ti4": {"Vzz_1e21_V_per_m2": 2.61, "asymmetry": 0.85, "Vzz_axis": "at 77° to its shortest bond (to S)", "isotope": "49Ti", "quadrupole_coupling_size_MHz": 15.6, "highest_NQR_line_MHz": 3.08}, "Ti5": {"Vzz_1e21_V_per_m2": -1.73, "asymmetry": 0.38, "Vzz_axis": "at 67° to its shortest bond (to S)", "isotope": "49Ti", "quadrupole_coupling_size_MHz": 10.3, "highest_NQR_line_MHz": 2.18}, "S": {"Vzz_1e21_V_per_m2": -1.81, "asymmetry": 0.68, "isotope": "33S", "quadrupole_coupling_size_MHz": 3.03, "highest_NQR_line_MHz": 1.63}}}, "structure": {"origin_choice": 2, "cell": {"a": 8.985, "c": 17.561}, "sites": [["Ti", "8e", 0, 0.25, 0.0094], ["Ti", "16f", 0.1739, 0, 0], ["Ti", "16h", 0, 0.0329, 0.8558], ["Ti", "16h", 0, 0.0842, 0.5689], ["Ti", "16h", 0, 0.1046, 0.2994], ["S", "16g", 0.2745, 0.5245, 0.875]], "relaxed_in": "r²SCAN", "starting_structure": "a guess, made by putting other elements into another crystal's structure, and relaxing or resizing it with learned potentials"}, "ground_state": {"method": "r²SCAN", "program": "dft", "energy_above_hull_meV_per_atom": 21, "magnetic_order": "ferromagnetic"}, "notes_on_the_results": {"notes": ["At S, a coarser mesh of k-points may change the gradient by up to a quarter, or by 0.04 × 10²¹ V/m² where it is small.", "Where the asymmetry is near 1, Vzz's sign and axis say little."]}, "run_times": {"this_property": ["r²SCAN single point with electric field gradients, 2 runs (44 atoms, spin-polarised): 59 s (75 k-points) and 3.6 min (147 k-points) on 16 vCPUs."]}}